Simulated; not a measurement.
{"formula": "YMg3Ag4", "space_group": "P4/mmm", "property": "orbital make-up of the electronic states", "method": {"name": "r²SCAN, with Löwdin's projections of the states", "program": "our DFT code", "known_error": "In our tests on 61 crystals, our DFT code and VASP agreed within 0.05 eV on a centre and 1 point on a share nine times in ten, but another choice of orbitals often changes a share by 10 to 60% of itself, and typically moves a centre by 0.1 eV, or by 0.3 for an early metal's d and 0.7 for a metal's p."}, "notes": ["Our DFT code projects the states on free atoms' orbitals, made orthogonal by Löwdin's method, and our own script averages over energy, so counts and shares are approximate.", "A shell's centre is the mean energy of the middle 80% of its filled states, over all its element's atoms, and its marks are the means around their 10% and 90% points. Its count includes its share of the bonds, so a formally empty shell has one too.", "Energies are from the Fermi level, and states are counted down to −12 eV, or −17 for Y 4d. A shell may have gaps between its marks, so its centre is a mean and needn't be a level. Weight in a distant band can pull a mark far out, and the centre too.", "Densities of states are of both spins, and are converged to about 5%, except beside narrow peaks and in dips. Those at the Fermi level are averaged over about 0.1 eV, so beside a steep edge they take in its tail.", "The d shell of Y is wide enough to take in part of the neighbours' states, so its weight in the filled states and at the Fermi level can be too high."], "caution": "Some of these results are doubtful; see the notes after them.", "values": {"filled_shells": {"Y 4d": {"electrons_per_atom": 2.5, "centre_eV": -2.03, "lower_mark_eV": -5.5, "upper_mark_eV": -0.2}, "Ag 4d": {"electrons_per_atom": 9.8, "centre_eV": -5.27, "lower_mark_eV": -5.8, "upper_mark_eV": -4.6}}, "states_at_the_fermi_level_per_eV_per_atom": 0.42, "mean_states_per_eV_per_atom_in_ranges_from_the_fermi_level": {"−1.5 to 0 eV": 0.38, "−0.3 to 0 eV": 0.42, "0 to 0.3 eV": 0.44, "0 to 1.5 eV": 0.39}, "shares_at_the_fermi_level_percent": {"Y 4d": 38, "Ag 4d": 5, "the rest": 57}, "states_at_the_fermi_level_per_eV_per_atom_of_its_element": {"Y 4d": 1.28, "Ag 4d": 0.043}}, "structure": {"cell": {"a": 4.784, "c": 6.908}, "sites": [["Y", "1a", 0, 0, 0], ["Mg", "1b", 0, 0, 0.5], ["Mg", "1c", 0.5, 0.5, 0], ["Mg", "1d", 0.5, 0.5, 0.5], ["Ag", "4i", 0, 0.5, 0.2699]], "relaxed_in": "r²SCAN", "starting_structure": "a calculated one from the Alexandria database"}, "ground_state": {"method": "r²SCAN", "program": "our DFT code", "energy_above_hull_meV_per_atom": 38, "magnetic_order": "none"}, "notes_on_the_results": {"notes": ["Within 1.5 eV of the Fermi level the density of states, per eV and atom and averaged over about 0.1 eV, is highest (0.48) at +0.95 eV. Within 1.5 eV of the Fermi level it is lowest (0.27) at +1.40 eV.", "The rest of the states lies in shells that aren't named, such as most elements' outer s, or in no orbital, as between the atoms. At the Fermi level it is so large that the named shells are a poor description. Most metals' empty p shells aren't projected on, so their neighbours' counts and shares take in part of that weight."]}, "run_times": {"this_property": ["Our DFT code, r²SCAN single point with density of states (8 atoms, 320 k-points, 1,960-point k-mesh for the density of states): 14 s on 16 vCPUs (AMD EPYC)."]}}